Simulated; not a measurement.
{"material": "amorphous Ta₀.₉Nb₀.₁O₂.₁₄N₀.₂₄ on monolayer WSe₂", "family": "amorphous insulators on monolayer channels", "design": {"channel": "WSe2", "host": "Ta", "guest": "Nb", "share": 0.1, "nitrogen": 0.1}, "what": "one periodic stack of amorphous Ta₀.₉Nb₀.₁O₂.₁₄N₀.₂₄ and monolayer WSe₂, with two interfaces", "formula": "Nb4Ta31W12H8N9O78Se24", "method": "A stack is periodic, with one perfect trigonal prismatic sheet of 12 formula units between the two faces of a film of the insulator. The film was melted and quenched alone by the learned potential PET-MAD, with every mass set to 25 u, and four hydrogens on each face, which extra anions balance (two H₂O in an oxide). Restraints kept it within 21 Å, the anions apart, and each hydrogen on an anion near its face. That potential, with D3's dispersion, laid the sheet on the film and set the stack's height. Then r²SCAN+rVV10 relaxed its atoms for up to about eight steps at Γ, and r²SCAN at one other k-point lined up the sheet and the film's middle by the potentials at their atoms. The insulator's edges are medians over 6 cells of the glass alone, which PET-MAD quenched and r²SCAN relaxed. They are from PBE0 with 1/ε∞ of exact exchange, in one snapshot of PET-MAD's zero-point and 300 K vibrations. The sheet is cut from the 2H crystal, as r²SCAN+rVV10 relaxes that. Its edges are the free sheet's in HSE06, each moved as spin–orbit coupling moves r²SCAN's. The code is our DFT code, but for the crystal, the spin–orbit shifts and the glass's ε∞, which are VASP's.", "check_against_measurements": {"summary": "This method failed its check, against 20 barriers for holes by photoemission on MoS₂ and WS₂ of one or more layers. A change of insulator was 1.31 eV off (root mean square), where 0.5 was allowed and predicting no change gives 1.28. The values were 1.0 eV off, and the worst, one each of TiO₂ and ZnO, 2.5 eV. Three changes of channel on silica were 0.95 eV off, against 0.57. Six conduction edges by internal photoemission were from 0.4 eV too low to 1.4 eV too high. These figures are from before hydrogen was tethered to the anions in the melt. The channel's gap, which the barrier for electrons subtracts, is unchecked, as are the density, the permittivity and the bonds.", "properties": {}}, "caveats": ["The barriers rest on the dipoles of the film's faces, which the potential and the assumed amount of hydrogen set, and the standard errors leave that out. The potential feels no long-range field, and nothing keeps a film unpolarised. So a stack's barriers are for the film's middle, between faces whose own can differ by 2 eV. An insulator that is grown on a sheet may meet it quite differently, and its screening of the sheet's gap isn't included.", "A stack has a gap if r²SCAN gives it over 0.3 eV at its one k-point. The others are averaged in, and the mean is unsound if they are the majority.", "By our own rule, a cell is partly crystallised if its cations' strongest Bragg peak is over half a perfect crystal's. Glassy ones have 0.15 to 0.4 of it, and some lie between.", "The hybrid's gaps of these glasses can miss those of real films by about 2 eV either way. Silica's is 9.9 eV against a measured 8.9 (Afanas'ev and Stesmans, 2000).", "The quick quench leaves defects in some films, such as molecules of water, or silicon with under four anions."], "this_stack": {"electron_barrier_ev": 0.194, "hole_barrier_ev": 2.625, "r2scan_gap_at_one_k_point_ev": 1.8}, "mean_of_all_stacks": {"electron_barrier_ev": 0.077, "hole_barrier_ev": 2.743, "percent_with_a_gap": 87.5}, "partly_crystallised": false, "strongest_bragg_peak_of_the_cations": 0.304, "closest_pair_across_without_hydrogen": {"atoms": "Se–O", "angstrom": 2.92}, "hydrogens_on_no_anion": 0, "oxygens_with_two_or_more_hydrogens": 0, "quench_ps": 13.8, "structure_from_learned_potential": {"lattice_angstrom": [[11.424, 0.0, 0.0], [-5.712, 9.894, 0.0], [0.0, 0.0, 27.569]], "sites_fractional": [["W", 0.1642, 0.6735, 0.0671], ["Se", 0.8321, 0.3401, 0.0068], ["Se", 0.8305, 0.3399, 0.1274], ["W", 0.3306, 0.0059, 0.067], ["Se", 0.9976, 0.6745, 0.0074], ["Se", 0.9973, 0.673, 0.1275], ["W", 0.1644, 0.1729, 0.0675], ["Se", 0.8319, 0.8406, 0.0066], ["Se", 0.8296, 0.8387, 0.1276], ["W", 0.3306, 0.5064, 0.0666], ["Se", 0.9977, 0.1733, 0.0076], ["Se", 0.9975, 0.173, 0.1278], ["W", 0.4973, 0.8407, 0.0661], ["Se", 0.1637, 0.5064, 0.007], ["Se", 0.1648, 0.5069, 0.1274], ["W", 0.4976, 0.3395, 0.0664], ["Se", 0.1641, 0.0062, 0.0072], ["Se", 0.1647, 0.0065, 0.1279], ["W", 0.6646, 0.6735, 0.0666], ["Se", 0.3301, 0.3388, 0.0066], ["Se", 0.3324, 0.341, 0.1269], ["W", 0.8308, 0.0059, 0.0673], ["Se", 0.4975, 0.673, 0.0061], ["Se", 0.4971, 0.6744, 0.1258], ["W", 0.6647, 0.1728, 0.0669], ["Se", 0.3297, 0.8394, 0.0062], ["Se", 0.3312, 0.8398, 0.1272], ["W", 0.8313, 0.5064, 0.0668], ["Se", 0.4977, 0.1724, 0.0065], ["Se", 0.4976, 0.1733, 0.1267], ["W", 0.9974, 0.8404, 0.0675], ["Se", 0.6648, 0.5065, 0.0063], ["Se", 0.6642, 0.5059, 0.1262], ["W", 0.9977, 0.3399, 0.0674], ["Se", 0.6656, 0.007, 0.0063], ["Se", 0.6634, 0.0057, 0.1272], ["N", 0.7187, 0.2053, 0.4233], ["N", 0.2063, 0.0725, 0.8114], ["O", 0.4859, 0.3047, 0.6348], ["Ta", 0.2193, 0.4528, 0.5833], ["O", 0.8846, 0.1869, 0.4995], ["N", 0.9865, 0.4455, 0.4344], ["O", 0.2009, 0.524, 0.5198], ["O", 0.587, 0.7956, 0.3883], ["O", 0.5678, 0.2792, 0.2416], ["O", 0.8954, 0.91, 0.7849], ["O", 0.6021, 0.5884, 0.4684], ["O", 0.6592, 0.0386, 0.6705], ["Ta", 0.0904, 0.2762, 0.8685], ["O", 0.4156, 0.516, 0.5553], ["O", 0.0173, 0.8155, 0.8638], ["O", 0.9619, 0.1264, 0.8235], ["Ta", 0.9624, 0.8949, 0.7148], ["O", 0.6358, 0.3204, 0.3399], ["O", 0.1557, 0.5379, 0.6231], ["O", 0.7149, 0.3295, 0.6597], ["O", 0.1205, 0.3908, 0.8133], ["Nb", 0.2387, 0.0118, 0.3626], ["Ta", 0.2115, 0.5978, 0.311], ["Ta", 0.8996, 0.2428, 0.4373], ["O", 0.9091, 0.8551, 0.3569], ["O", 0.9165, 0.6151, 0.3695], ["O", 0.1418, 0.6884, 0.4603], ["Ta", 0.9333, 0.9433, 0.4146], ["O", 0.9527, 0.797, 0.4477], ["O", 0.0552, 0.2979, 0.5675], ["Ta", 0.4964, 0.0055, 0.6153], ["O", 0.1253, 0.3292, 0.4349], ["O", 0.8973, 0.0908, 0.4033], ["O", 0.2747, 0.3771, 0.8868], ["Ta", 0.0045, 0.7595, 0.3217], ["O", 0.2582, 0.2867, 0.5155], ["O", 0.3695, 0.2118, 0.7328], ["Nb", 0.9687, 0.6035, 0.4344], ["Ta", 0.5467, 0.704, 0.5811], ["N", 0.4492, 0.0557, 0.6767], ["Ta", 0.8774, 0.0767, 0.7599], ["O", 0.8825, 0.7043, 0.2702], ["O", 0.9985, 0.3361, 0.9076], ["O", 0.5751, 0.5199, 0.313], ["O", 0.6116, 0.7872, 0.2844], ["Ta", 0.2019, 0.5538, 0.4517], ["O", 0.6868, 0.7583, 0.6321], ["O", 0.183, 0.7559, 0.6863], ["Ta", 0.7967, 0.7099, 0.4913], ["O", 0.79, 0.9216, 0.7087], ["N", 0.0667, 0.0993, 0.8956], ["O", 0.42, 0.0562, 0.3883], ["O", 0.6126, 0.1714, 0.5818], ["O", 0.0355, 0.7675, 0.6081], ["O", 0.3428, 0.5933, 0.2666], ["Ta", 0.2905, 0.6759, 0.6724], ["O", 0.8272, 0.5609, 0.4812], ["Ta", 0.5386, 0.9958, 0.7315], ["N", 0.0381, 0.0979, 0.7211], ["Ta", 0.6233, 0.3425, 0.5922], ["Ta", 0.5316, 0.2526, 0.7016], ["O", 0.7596, 0.8388, 0.4563], ["O", 0.9271, 0.2619, 0.7478], ["Ta", 0.9814, 0.1173, 0.5442], ["O", 0.073, 0.8535, 0.7563], ["O", 0.6847, 0.012, 0.7698], ["O", 0.1006, 0.0907, 0.5854], ["O", 0.2231, 0.3298, 0.6383], ["O", 0.6071, 0.1888, 0.7478], ["Ta", 0.5564, 0.8621, 0.3321], ["O", 0.5821, 0.8896, 0.6011], ["O", 0.8661, 0.7025, 0.6851], ["Nb", 0.1052, 0.1484, 0.6518], ["N", 0.1619, 0.9961, 0.679], ["O", 0.1402, 0.9467, 0.3034], ["O", 0.3381, 0.0101, 0.59], ["Ta", 0.8035, 0.5088, 0.6874], ["Ta", 0.2517, 0.0221, 0.751], ["O", 0.611, 0.6208, 0.2121], ["Ta", 0.0495, 0.4483, 0.7605], ["O", 0.3887, 0.3042, 0.4401], ["O", 0.3729, 0.7369, 0.4439], ["Ta", 0.5103, 0.3325, 0.2971], ["O", 0.8193, 0.9842, 0.5697], ["O", 0.3368, 0.8149, 0.6192], ["O", 0.6861, 0.6596, 0.5565], ["O", 0.1489, 0.8322, 0.3785], ["O", 0.3776, 0.7938, 0.3228], ["Ta", 0.5129, 0.5955, 0.2641], ["O", 0.4424, 0.8045, 0.71], ["O", 0.0624, 0.5974, 0.9064], ["Ta", 0.2026, 0.8832, 0.6346], ["Ta", 0.8491, 0.7402, 0.6054], ["O", 0.6489, 0.4488, 0.724], ["O", 0.033, 0.0694, 0.4839], ["Nb", 0.6034, 0.1622, 0.3732], ["O", 0.2012, 0.5309, 0.7217], ["O", 0.0798, 0.4205, 0.2895], ["O", 0.3725, 0.5294, 0.454], ["O", 0.372, 0.959, 0.769], ["O", 0.9185, 0.8129, 0.5427], ["O", 0.5437, 0.7725, 0.518], ["O", 0.283, 0.8114, 0.852], ["O", 0.3572, 0.1968, 0.3234], ["O", 0.4016, 0.626, 0.628], ["O", 0.7752, 0.5373, 0.6136], ["O", 0.9305, 0.1381, 0.6442], ["O", 0.1095, 0.6803, 0.2959], ["Ta", 0.1989, 0.2207, 0.4503], ["N", 0.1401, 0.0681, 0.4032], ["Ta", 0.4514, 0.4183, 0.4993], ["O", 0.9363, 0.4957, 0.7202], ["Ta", 0.7645, 0.9644, 0.641], ["O", 0.3923, 0.3844, 0.2518], ["Ta", 0.0951, 0.7015, 0.855], ["Ta", 0.5211, 0.7141, 0.4528], ["O", 0.2145, 0.5585, 0.3748], ["O", 0.0382, 0.5756, 0.8044], ["N", 0.5623, 0.369, 0.5323], ["O", 0.9253, 0.9137, 0.6413], ["Ta", 0.0359, 0.9816, 0.8375], ["O", 0.6412, 0.0518, 0.3302], ["H", 0.8095, 0.6902, 0.2491], ["H", 0.2963, 0.3408, 0.2575], ["H", 0.0402, 0.3968, 0.2577], ["H", 0.5304, 0.251, 0.2094], ["H", 0.3494, 0.432, 0.8657], ["H", 0.1336, 0.1022, 0.9207], ["H", 0.3296, 0.8734, 0.8249], ["H", 0.016, 0.4311, 0.9083]]}, "structure_after_r2scan": {"lattice_angstrom": [[11.424, 0.0, 0.0], [-5.712, 9.894, 0.0], [0.0, 0.0, 27.569]], "sites_fractional": [["W", 0.1226, 0.6443, 0.0728], ["Se", 0.79, 0.3105, 0.0117], ["Se", 0.7898, 0.311, 0.1332], ["W", 0.289, 0.9765, 0.0727], ["Se", 0.9562, 0.6442, 0.012], ["Se", 0.9551, 0.6434, 0.1333], ["W", 0.1224, 0.1435, 0.0726], ["Se", 0.7893, 0.8105, 0.012], ["Se", 0.7894, 0.8106, 0.1331], ["W", 0.2891, 0.4771, 0.0727], ["Se", 0.9558, 0.1439, 0.0121], ["Se", 0.9561, 0.1439, 0.1332], ["W", 0.4554, 0.8106, 0.0726], ["Se", 0.1232, 0.4781, 0.0124], ["Se", 0.1227, 0.4774, 0.1334], ["W", 0.456, 0.3107, 0.0722], ["Se", 0.1226, 0.9767, 0.0121], ["Se", 0.1223, 0.9769, 0.1333], ["W", 0.6227, 0.6437, 0.0727], ["Se", 0.2888, 0.3104, 0.012], ["Se", 0.2892, 0.3102, 0.133], ["W", 0.7894, 0.9771, 0.0726], ["Se", 0.4557, 0.6438, 0.0121], ["Se", 0.4557, 0.6439, 0.133], ["W", 0.6236, 0.1442, 0.0725], ["Se", 0.2887, 0.8102, 0.0119], ["Se", 0.2892, 0.8104, 0.1335], ["W", 0.7894, 0.4769, 0.0723], ["Se", 0.456, 0.1433, 0.0121], ["Se", 0.4565, 0.1443, 0.1328], ["W", 0.9557, 0.8104, 0.0727], ["Se", 0.6227, 0.4774, 0.0117], ["Se", 0.6226, 0.4762, 0.1325], ["W", 0.9562, 0.3108, 0.0726], ["Se", 0.6226, 0.977, 0.012], ["Se", 0.6227, 0.9771, 0.1332], ["N", 0.7315, 0.2158, 0.4216], ["N", 0.2223, 0.0797, 0.8079], ["O", 0.505, 0.3147, 0.6296], ["Ta", 0.2361, 0.4632, 0.5822], ["O", 0.9013, 0.2064, 0.497], ["N", 0.0041, 0.466, 0.4321], ["O", 0.2166, 0.5341, 0.5189], ["O", 0.5881, 0.8102, 0.386], ["O", 0.5789, 0.2922, 0.2453], ["O", 0.913, 0.918, 0.7818], ["O", 0.6157, 0.6014, 0.4676], ["O", 0.681, 0.0503, 0.6692], ["Ta", 0.1031, 0.285, 0.8677], ["O", 0.4309, 0.523, 0.5532], ["O", 0.0315, 0.8217, 0.86], ["O", 0.9821, 0.1343, 0.8205], ["Ta", 0.9764, 0.8997, 0.7115], ["O", 0.6402, 0.3368, 0.3435], ["O", 0.1689, 0.5457, 0.6221], ["O", 0.7321, 0.3345, 0.6545], ["O", 0.1357, 0.3968, 0.8113], ["Nb", 0.2456, 0.0068, 0.3643], ["Ta", 0.2148, 0.6021, 0.3118], ["Ta", 0.9143, 0.261, 0.4347], ["O", 0.9184, 0.8683, 0.3548], ["O", 0.9144, 0.6227, 0.3689], ["O", 0.1573, 0.703, 0.4615], ["Ta", 0.9438, 0.9575, 0.4118], ["O", 0.9669, 0.8167, 0.4464], ["O", 0.0696, 0.3103, 0.5665], ["Ta", 0.5088, 0.0119, 0.6102], ["O", 0.1398, 0.3448, 0.4326], ["O", 0.9163, 0.111, 0.4011], ["O", 0.2812, 0.3877, 0.8902], ["Ta", 0.0046, 0.7605, 0.32], ["O", 0.2713, 0.2993, 0.5123], ["O", 0.3838, 0.2162, 0.7272], ["Nb", 0.9879, 0.6262, 0.4323], ["Ta", 0.5611, 0.7108, 0.5792], ["N", 0.467, 0.0633, 0.6714], ["Ta", 0.8953, 0.0847, 0.7574], ["O", 0.8818, 0.7099, 0.2697], ["O", 0.0046, 0.3368, 0.9066], ["O", 0.5637, 0.5253, 0.318], ["O", 0.6049, 0.7967, 0.2831], ["Ta", 0.2171, 0.5697, 0.4514], ["O", 0.7041, 0.7689, 0.6293], ["O", 0.1975, 0.7673, 0.6822], ["Ta", 0.8099, 0.725, 0.4893], ["O", 0.8074, 0.9284, 0.7062], ["N", 0.0819, 0.1066, 0.8928], ["O", 0.4261, 0.057, 0.3911], ["O", 0.6281, 0.1769, 0.5767], ["O", 0.0502, 0.7762, 0.6023], ["O", 0.3401, 0.5949, 0.2673], ["Ta", 0.3033, 0.6851, 0.6702], ["O", 0.8469, 0.581, 0.4795], ["Ta", 0.5572, 0.0061, 0.7282], ["N", 0.0546, 0.1026, 0.718], ["Ta", 0.6415, 0.3495, 0.5868], ["Ta", 0.546, 0.2606, 0.6963], ["O", 0.769, 0.8506, 0.4528], ["O", 0.9444, 0.2691, 0.7456], ["Ta", 0.994, 0.1319, 0.5418], ["O", 0.0894, 0.858, 0.7517], ["O", 0.7019, 0.0189, 0.7665], ["O", 0.1135, 0.1008, 0.5811], ["O", 0.24, 0.3367, 0.6351], ["O", 0.6216, 0.1973, 0.743], ["Ta", 0.5534, 0.8762, 0.33], ["O", 0.5947, 0.895, 0.6009], ["O", 0.8817, 0.7084, 0.6804], ["Nb", 0.1213, 0.1548, 0.6484], ["N", 0.1762, 0.0032, 0.6749], ["O", 0.1514, 0.9445, 0.3045], ["O", 0.3514, 0.0162, 0.5841], ["Ta", 0.8219, 0.5129, 0.6821], ["Ta", 0.2655, 0.0275, 0.7481], ["O", 0.6303, 0.626, 0.2194], ["Ta", 0.0651, 0.4563, 0.7595], ["O", 0.4008, 0.3165, 0.4371], ["O", 0.3883, 0.7545, 0.448], ["Ta", 0.5108, 0.3394, 0.2993], ["O", 0.8302, 0.0016, 0.5673], ["O", 0.3496, 0.8223, 0.6153], ["O", 0.6997, 0.664, 0.5549], ["O", 0.1455, 0.8264, 0.3817], ["O", 0.3743, 0.8056, 0.3209], ["Ta", 0.5167, 0.6028, 0.2661], ["O", 0.4577, 0.8152, 0.7064], ["O", 0.074, 0.6037, 0.906], ["Ta", 0.2163, 0.8923, 0.6294], ["Ta", 0.8633, 0.7475, 0.6026], ["O", 0.6664, 0.4546, 0.718], ["O", 0.0451, 0.0835, 0.4814], ["Nb", 0.608, 0.1761, 0.3738], ["O", 0.2194, 0.5469, 0.7215], ["O", 0.0769, 0.4193, 0.2994], ["O", 0.3875, 0.5445, 0.4507], ["O", 0.3893, 0.9684, 0.7654], ["O", 0.9281, 0.8319, 0.5409], ["O", 0.5615, 0.7825, 0.5174], ["O", 0.2943, 0.8086, 0.8487], ["O", 0.3647, 0.1938, 0.3238], ["O", 0.4132, 0.6323, 0.6254], ["O", 0.7925, 0.544, 0.6091], ["O", 0.9482, 0.1474, 0.6421], ["O", 0.106, 0.6783, 0.2958], ["Ta", 0.2102, 0.2334, 0.4475], ["N", 0.1523, 0.077, 0.4013], ["Ta", 0.466, 0.4284, 0.4959], ["O", 0.9528, 0.4992, 0.7159], ["Ta", 0.7806, 0.9747, 0.6387], ["O", 0.3991, 0.3915, 0.2517], ["Ta", 0.1059, 0.7035, 0.8539], ["Ta", 0.5351, 0.7286, 0.4509], ["O", 0.2373, 0.5785, 0.3759], ["O", 0.0426, 0.5753, 0.8031], ["N", 0.5748, 0.3736, 0.5277], ["O", 0.941, 0.9231, 0.638], ["Ta", 0.0522, 0.9887, 0.8354], ["O", 0.6397, 0.0674, 0.3284], ["H", 0.8045, 0.6876, 0.2488], ["H", 0.3021, 0.346, 0.2509], ["H", 0.0096, 0.3835, 0.2743], ["H", 0.5339, 0.2477, 0.2154], ["H", 0.3665, 0.4076, 0.8765], ["H", 0.1444, 0.1103, 0.9199], ["H", 0.34, 0.8713, 0.8218], ["H", 0.0233, 0.4318, 0.9093]]}, "definitions": "The barrier for holes is the channel's valence edge less the insulator's, and that for electrons is the insulator's conduction edge less the channel's. By our own rule, the glass's valence edge passes over one filled level for every 20 anions, which in oxides usually puts it 0.2 to 0.7 eV under the highest, and with nitrogen can put it further. Its conduction edge passes over up to as many empty levels that are spread over fewer than ten atoms.", "run_times": ["r²SCAN and HSE06 on the channel in our DFT code, 2 runs (3 to 12 atoms): 24 to 45 s each on 16 vCPUs (AMD EPYC, Intel Xeon).", "melt, quench and vibrations of the glass with PET-MAD, 6 runs (98 atoms): 1,876 to 2,404 s each on 4 vCPUs (AMD EPYC).", "r²SCAN relaxation of the glass in our DFT code, 6 runs (98 atoms): 237 to 510 s each on 16 vCPUs (AMD EPYC, Intel Xeon).", "levels of the glass in our DFT code, once with HSE06 and twice with dielectric-dependent PBE0, 6 runs (98 atoms): 251 to 741 s each on 16 vCPUs (AMD EPYC, Intel Xeon).", "melt and quench of the film with PET-MAD, 16 runs (130 atoms): 997 to 2,521 s each on 4 vCPUs (AMD EPYC, Intel Xeon).", "relaxation of the sheet on the film with PET-MAD and D3, 16 runs (166 atoms): 310 to 931 s each on 4 vCPUs (AMD EPYC, Intel Xeon).", "r²SCAN+rVV10 relaxation of the stack in our DFT code, 16 runs (166 atoms): 125 to 437 s each on 16 vCPUs (AMD EPYC, Intel Xeon)."]}